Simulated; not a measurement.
{"formula": "Na2CdSnS4", "space_group": "I-4", "property": "relaxed structure and ground state", "method": {"name": "r²SCAN0", "program": "dft", "in_general": "The crystal is relaxed with density functional theory in a plane-wave PAW code, using r²SCAN0, a hybrid of r²SCAN with a quarter of exact exchange, with spin. DFT starts from a learned potential's guess (PET-MAD or PET-OMat) where that lies near the starting structure, and from the starting structure too where the guess goes far. A few collinear magnetic orders are tried wherever a moment survives, and the relaxation keeps the starting symmetry unless such an order lowers it. All this is at 0 K, for perfectly ordered crystals, without zero-point energy, spin–orbit coupling, a Hubbard U or long-range dispersion forces. Here r²SCAN relaxes each crystal first and searches its magnetic orders. r²SCAN0 then relaxes it again on a coarser k-mesh, and its energy is corrected to the usual mesh by the change that r²SCAN shows between the two. In HSE06, where we tested it, that leaves an error of about 2 meV per atom in an insulator, and up to 20 in a metal. Where both functionals give a crystal no moments and a gap of over 0.15 eV, and r²SCAN shows that the coarser mesh displaces its structure, that is corrected in the same way.", "caveats": ["r²SCAN0 is meant for wide gaps. In our tests, those that it put under 5 eV were 0.8 eV too wide on average."]}, "structure": {"cell": {"a": 6.407, "c": 10.303}, "sites": [["Na", "2a", 0, 0, 0], ["Na", "2c", 0, 0.5, 0.25], ["Cd", "2b", 0, 0, 0.5], ["Sn", "2d", 0, 0.5, 0.75], ["S", "8g", 0.2103, 0.2657, 0.6266]], "relaxed_in": "r²SCAN0", "starting_structure": "a calculated one from the Materials Project", "before_relaxation": {"space_group": "C2", "cell": {"a": 9.004, "b": 10.498, "c": 6.467, "beta": 133.8}, "sites": [["Na", "2a", 0, 0, 0], ["Na", "2b", 0, 0.2537, 0.5], ["Cd", "2a", 0, 0.4873, 0], ["Sn", "2b", 0, 0.7374, 0.5], ["S", "4c", 0.2115, 0.6117, 0.4719], ["S", "4c", 0.2296, 0.8597, 0.9403]]}}, "values": {"volume_Å3_per_atom": 26.44, "density_g_per_cm3": 3.18, "formation_energy_eV_per_atom": -0.998, "band_gap_eV": 4.04, "least_direct_gap_eV": 4.04, "magnetic_order": "none"}, "notes_on_the_results": {"notes": ["Relaxed Na₂CdSnS₄: space group I-4, 8 atoms in the primitive cell, 26.44 Å³ per atom, 3.18 g/cm³", "The crystal began in space group C2 with 8 atoms in the primitive cell, and ended within 0.03 Å of this higher symmetry.", "Neighbours: Na1 has 4 S at 2.72 Å [NaS₄ tetrahedron, angles 103 to 123°]. Na2 has 4 S at 2.82 Å [NaS₄ tetrahedron, angles 102 to 126°]. Cd has 4 S at 2.53 Å [CdS₄ tetrahedron, angles 105 to 118°]. Sn has 4 S at 2.38 Å [SnS₄ tetrahedron, angles 107 to 116°]. S has 1 Sn at 2.38 Å, 1 Cd at 2.53 Å and 2 Na at 2.72 and 2.82 Å.", "Formation energy: −0.998 eV per atom, from bcc Na (space group Im-3m), hcp Cd (space group P6_3/mmc), grey Sn (space group Fd-3m) and orthorhombic S₈ (space group Fddd).", "Magnetism: no moments.", "r²SCAN had relaxed the crystal to 26.72 Å³ per atom.", "The first relaxation, in r²SCAN, raised the starting structure's symmetry, so r²SCAN0 began with the higher symmetry.", "Band gap (r²SCAN0): 4.04 eV, direct, at Γ. On this structure r²SCAN's gap is 2.54 eV, and direct. r²SCAN0 is meant for wide gaps. In our tests, those that it put under 5 eV were 0.8 eV too wide on average."]}, "run_times": {"this_calculation": ["r²SCAN single point, 3 runs (8 atoms): from 13 s (3×3×3 k-mesh) to 29 s (180 k-points) on 4 vCPUs (Intel Xeon), summing to 58 s.", "r²SCAN relaxation, 3 runs (8 atoms): from 14 s (48 k-points, 6 steps) to 25 s (180 k-points, 2 steps) on 4 vCPUs (Intel Xeon 6975P-C), summing to 56 s.", "r²SCAN0 relaxation (8 atoms, 3×3×3 k-mesh, 4 steps): 31 s on 16 vCPUs (Intel Xeon).", "r²SCAN single point with band energies, 2 runs (8 atoms, 48 k-points): 6 s (bands at 5 k-points) and 15 s (bands at 109 k-points) on 4 vCPUs (AMD EPYC).", "r²SCAN0 single point with band energies (8 atoms, 48 k-points, bands at 2 k-points): 32 s on 16 vCPUs (Intel Xeon).", "Together these used 26 vCPU-minutes."]}}